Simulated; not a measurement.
{"formula": "Ag2Bi2O2SeS", "space_group": "P4mm", "property": "Seebeck coefficient against doping and temperature", "of": {"carriers": "electrons"}, "method": {"name": "Boltzmann equation at a constant relaxation time, on r²SCAN's bands with spin–orbit coupling", "program": "The DFT code and BoltzTraP2 26.3.1", "known_error": "In our tests on 18 doped crystals with gaps under 1 eV in r²SCAN, it missed 76 measured coefficients by 24 μV/K in the median, and nine in ten by under 100. Our checks add no k-points between the lines that a note describes, so a value can occasionally be off by several times what they show, above all where many bands cross near an edge, as in a supercell."}, "notes": ["The undoped values hang on the gap, and the coefficient above all on the assumption that electrons and holes have the same relaxation time. At 300 K they hold only for a perfect crystal, since a real one's defects can outnumber so few carriers.", "Each mass is that of one parabolic band with as many electrons and the same conductivity or Seebeck coefficient. Those are of the electrons alone, and count the undoped crystal's own among them.", "The values without an axis are for grains of all orientations side by side.", "While one sign of carrier conducts, the coefficient depends on how the relaxation time changes with energy, and not on its length. The second set of values has scattering in proportion to the density of states, which in doped crystals missed measurements by more, nearly always falling short, and sometimes had the wrong sign.", "Doping only moves the Fermi level in the static crystal's bands, which is crude at 10²¹ per cm³. Phonon drag and polarons are left out, and whether the crystal can be so doped or so heated isn't calculated.", "The remaining notes are on the crystal's structure and ground state.", "The ground state's two gaps alone don't show whether spin–orbit coupling has inverted the bands.", "r²SCAN puts Cu's and Ag's filled d levels too high, so such a compound's gap is typically 0.6 to 1.1 eV too narrow, and can close.", "With spin–orbit coupling a gap in r²SCAN is usually too narrow, unless the bands are inverted, so it needn't be nearer the real one than the gap without."], "caution": "Some of these results are doubtful; see the notes after them.", "structure": {"cell": {"a": 3.967, "c": 9.389}, "sites": [["Ag", "2c", 0.5, 0, 0], ["Bi", "1a", 0, 0, 0.356], ["Bi", "1b", 0.5, 0.5, 0.6194], ["O", "2c", 0.5, 0, 0.4865], ["Se", "1a", 0, 0, 0.7914], ["S", "1b", 0.5, 0.5, 0.1914]], "relaxed_in": "r²SCAN", "starting_structure": "a calculated one from the Open Quantum Materials Database"}, "values": {"net_doping_per_cm3": [1e+18, 1e+19, 1e+20, 1e+21], "seebeck_coefficient_microvolt_per_K": {"300 K": [-318, -142, -56, null], "600 K": [-399, -235, -103, null], "900 K": [-198, -274, -143, null]}, "seebeck_coefficient_with_scattering_by_density_of_states_microvolt_per_K": {"300 K": [-265, -93, -8, null], "600 K": [-347, -163, -38, null], "900 K": [-292, -211, -69, null]}, "seebeck_coefficient_by_axis_microvolt_per_K": {"a": {"300 K": [-320, -145, -63, null], "600 K": [-406, -243, -110, null], "900 K": [-201, -283, -150, null]}, "c": {"300 K": [-310, -130, -10, null], "600 K": [-370, -198, -38, null], "900 K": [-179, -220, -75, null]}}, "conductivity_over_relaxation_time_1e18_per_ohm_m_s": {"300 K": [0.11, 1.0, 7.5, null], "600 K": [0.099, 0.9, 7.2, null], "900 K": [0.35, 0.87, 6.8, null]}, "conductivity_over_relaxation_time_by_axis_1e18_per_ohm_m_s": {"a": {"300 K": [0.13, 1.2, 9.9, null], "600 K": [0.12, 1.1, 9.7, null], "900 K": [0.44, 1.1, 9.3, null]}, "c": {"300 K": [0.067, 0.61, 2.6, null], "600 K": [0.054, 0.47, 2.2, null], "900 K": [0.15, 0.37, 1.9, null]}}, "undoped_seebeck_coefficient_microvolt_per_K": {"300 K": -311, "600 K": -191, "900 K": -154}, "undoped_seebeck_coefficient_with_scattering_by_density_of_states_microvolt_per_K": {"300 K": -885, "600 K": -454, "900 K": -302}, "undoped_seebeck_coefficient_by_axis_microvolt_per_K": {"a": {"300 K": -293, "600 K": -184, "900 K": -156}, "c": {"300 K": -384, "600 K": -222, "900 K": -145}}, "undoped_conductivity_over_relaxation_time_1e18_per_ohm_m_s": {"300 K": 4.4e-05, "600 K": 0.028, "900 K": 0.31}, "undoped_conductivity_over_relaxation_time_by_axis_1e18_per_ohm_m_s": {"a": {"300 K": 5.3e-05, "600 K": 0.034, "900 K": 0.4}, "c": {"300 K": 2.7e-05, "600 K": 0.014, "900 K": 0.13}}, "undoped_carriers_of_each_sign_per_cm3": {"300 K": 280000000000000.0, "600 K": 2.2e+17, "900 K": 3e+18}, "fermi_level_above_the_conduction_band_bottom_eV": {"300 K": [-0.03, 0.05, 0.23, null], "600 K": [-0.12, 0.01, 0.21, null], "900 K": [-0.14, -0.05, 0.18, null]}, "conductivity_mass_in_electron_masses": {"300 K": [0.26, 0.28, 0.38, null], "600 K": [0.3, 0.31, 0.39, null], "900 K": [0.35, 0.35, 0.41, null]}, "seebeck_mass_in_electron_masses": {"300 K": [0.25, 0.26, 0.41, null], "600 K": [0.29, 0.3, 0.4, null], "900 K": [0.34, 0.35, 0.41, null]}, "highest_power_factor_over_relaxation_time_1e10_W_per_m_K2_s": {"300 K": 2.4, "600 K": 7.6, "900 K": 14}, "doping_at_that_power_factor_per_cm3": {"300 K": 1e+20, "600 K": 1e+20, "900 K": 5e+20}, "seebeck_coefficient_at_that_power_factor_microvolt_per_K": {"300 K": -54, "600 K": -98, "900 K": -72}, "with_a_coefficient_of_at_least_100_microvolt_per_K": {"highest_power_factor_over_relaxation_time_1e10_W_per_m_K2_s": {"300 K": 2.0, "600 K": 7.6, "900 K": 14}, "doping_at_that_power_factor_per_cm3": {"300 K": 1e+19, "600 K": 1e+20, "900 K": 2e+20}, "seebeck_coefficient_at_that_power_factor_microvolt_per_K": {"300 K": -126, "600 K": -101, "900 K": -117}}, "gap_of_these_bands_eV": 0.55}, "ground_state": {"method": "r²SCAN", "program": "dft", "energy_above_hull_meV_per_atom": 6, "magnetic_order": "none"}, "notes_on_the_results": {"notes": ["The undoped crystal's own electrons and holes change the coefficient by 10 μV/K or more up to 10¹⁸ per cm³ at 600 K and up to 10¹⁹ at 900 K, and the second set's often at heavier doping and lower temperature too. Those values hang on the gap, and on giving electrons and holes the same relaxation time. r²SCAN usually makes a gap too narrow. HSE06 gives these bands a gap of 0.92 eV.", "The bands have a gap of 0.55 eV, against a gap of 0.79 eV without spin–orbit coupling.", "Within 0.3 eV of their bottom, the conduction bands have minima at Z (one valley). Valleys with a barrier of under 15 meV between them count as one. Where two bands cross, the interpolation can make the crossing look like a valley.", "The sums count the calculated bands' states within 1.2 eV of the band edges, with BoltzTraP2's limit on the Fermi function's argument (fd._FD_XMAX) set to 60. For the second set, our script finds the mean squared velocity at each energy in bins of 0.005 meV, on up to eight randomly shifted k-meshes.", "BoltzTraP2 interpolated the bands from 1,069 k-points that symmetry leaves distinct, and misses further points near the edges by about 1 meV. The crystal's lattice planes lie up to 9.4 Å apart, so each k-point near a band edge was put on a line of 16 across the zone, at right angles to those planes. As a check, the sums were repeated with lines of half as many, and with a Fourier series that is smoother from one line to the next, each time with other random shifts. That changes the given tables of Seebeck coefficients and conductivities by 1% or less, with a coefficient's size taken as at least 86 μV/K and at most 500.", "A null Seebeck coefficient at one doping is where the Fermi level would lie over 0.5 eV beyond the gap, which wasn't calculated.", "The highest power factor is sought among the dopings of 10¹⁷ to 10²¹ per cm³ that give the coefficient the carriers' own sign, and leave the Fermi level within 0.5 eV of the gap. At 900 K it is still rising at one of those limits. At 300, 600 and 900 K its coefficient is under 100 μV/K in size, so the carriers' own conduction of heat would leave a poor thermoelectric."]}, "run_times": {"this_property": ["r²SCAN+SOC single point with band energies, 3 runs (8 atoms, 128 k-points): from 9 s (bands at 40 k-points) to 61 s (bands at 137 k-points) on 16 vCPUs, summing to 85 s.", "r²SCAN+SOC single point with band energies (8 atoms, 128 k-points, bands at 3 k-points): 29 s on 4 vCPUs (Intel Xeon).", "r²SCAN+SOC single point with band energies, 4 runs (8 atoms, 128 k-points, bands at 198 k-points): 5.4 to 8.5 min each on 4 vCPUs (Intel Xeon), summing to 25 min.", "BoltzTraP2, band interpolation and Boltzmann transport, 3 runs (8 atoms, 12 bands): from 32 s to 50 s (both of those: 1,069 irreducible k-points) on 4 vCPUs (AMD EPYC), summing to 2.0 min.", "BoltzTraP2, band interpolation and search for valleys (8 atoms, 12 bands, 283 irreducible k-points): 11 s on 4 vCPUs (AMD EPYC).", "Together these used 2.2 vCPU-hours."]}}